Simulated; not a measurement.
{"formula": "MgS", "space_group": "Fm-3m", "property": "point defect", "of": {"defect": "interstitial Li"}, "method": {"name": "r²SCAN supercell at one k-point, searched from several starting structures in PBEsol, corrected for its size, and set against HSE06's band edges", "program": "VASP 6.6.1, with our DFT code for the band edges and the permittivity, and pydefect 0.10.1 for the correction", "known_error": "This sort of defect wasn't checked systematically, but donors' levels deeper than 0.1 eV were 0.4 eV from measured ones on average, and anion vacancies' 0.6 eV; formation energies were 0.5 eV off for Schottky and Frenkel pairs, nearly all in halides, and a like calculation of neutral oxygen vacancies was 0.8 eV off."}, "notes": ["Charges from +1 to −1 were calculated, in a supercell of 54 atoms whose images lie 11.0 Å apart. There, at one mean-value k-point, away from Γ, VASP relaxed three defect structures with PBEsol, and then, with r²SCAN, the best at each charge that the defect held. A relaxation stops, often at its first step in the second functional, once it is predicted to gain under 4 meV more in the first or 8 meV in the second, and that gain is counted. One that runs out of steps may have up to 50 meV left. The size correction (after Kumagai and Oba) uses a static permittivity of 14.5.", "Aligned by the mean electrostatic potential, HSE06's valence-band top lies 0.43 eV below r²SCAN's, and its conduction-band bottom 0.06 eV below r²SCAN's, whose gap is 3.43 eV with the supercell's settings. Unless it is said below, a deep level stays put while those edges move, so its depth changes by that edge's shift.", "The remaining notes are on the crystal's structure and ground state.", "The gap in r²SCAN is typically 20 to 30% too narrow, by our tests."], "caution": "Some of these results are doubtful; see the notes after them.", "structure": {"cell": {"a": 5.204}, "sites": [["Mg", "4a", 0, 0, 0], ["S", "4b", 0.5, 0.5, 0.5]], "relaxed_in": "r²SCAN", "starting_structure": "a measured one from the Crystallography Open Database"}, "values": {"host_band_gap_eV": 3.81, "stable_charges": [1, 0], "transition_levels": [{"charges": "+1/0", "above_valence_band_eV": 3.78, "below_conduction_band_eV": 0.02, "kind": "shallow donor"}], "formation_energy_with_fermi_level_at_valence_band_top_eV": {"+1": -1.2, "0": 2.58}, "formation_energy_with_fermi_level_in_mid_gap_eV": 0.7, "growth_for_these_energies": {"favours_the_defect": "most", "chemical_potentials_from_elements_at_0_K_eV": {"Li": -0.59}, "in_equilibrium_with": ["elemental Mg", "solid Li₂S from the Materials Project"]}}, "ground_state": {"method": "r²SCAN", "program": "our DFT code", "energy_above_hull_meV_per_atom": 0, "magnetic_order": "none"}, "notes_on_the_results": {"notes": ["The level (+1/0) is shallow: no deeper state of its electron was found by a search that began in PBEsol, and a hydrogen-like model with a calculated band mass of 0.36 free-electron masses binds it by roughly 0.023 eV.", "At a charge of +1, it has 4 S at 2.24 Å and 4 Mg at 2.52 Å.", "From its element at 0 K, whatever else that would form, it costs 0.59 eV less.", "With the Fermi level less than 1.20 eV above the valence-band top its energy is below zero, so it would form until it had pushed the Fermi level back.", "Only the nearest neighbours are listed, so longer bonds may be left out. HSE06 often makes so wide a gap too narrow, by a few tenths of an eV or, in the widest, by over 2 eV, so levels may lie further from one edge or both than is given, and one just inside the true gap may be missed. The edges' error also passes into the formation energies of charged states, and of those with a shallow or localised carrier.", "The remaining notes are on the crystal's structure and ground state.", "Learned potentials relaxed some other structures of this formula and put them higher, and DFT didn't calculate them, so one may still be lower."]}, "run_times": {"this_property": ["Our DFT code, r²SCAN single point (2 atoms, 6×6×6 k-mesh): 3 s on 4 vCPUs (Intel Xeon).", "Our DFT code, HSE06 single point with band energies (2 atoms, 5×5×5 k-mesh, bands at 3 k-points): 2 s on 16 vCPUs (AMD EPYC 9R45).", "Our DFT code, r²SCAN single point with band energies (2 atoms, 8×8×8 k-mesh, bands at 4 k-points): 6 s on 4 vCPUs (Intel Xeon).", "Our DFT code, r²SCAN DFPT Γ-point phonons, permittivity and Born charges with their ground state (2 atoms, 6×6×6 k-mesh, 6×6×6 k-mesh for the density and further k-points of its own for the field's response): 13 s on 4 vCPUs (Intel Xeon).", "pydefect, finite-size charge corrections, 3 runs: 2 to 3 s each on 4 vCPUs (AMD EPYC), summing to 7 s.", "Its runs, timed or not, include those on the perfect crystal, and any on an element, but not those behind its hull of competing phases."]}}